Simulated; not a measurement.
{"formula": "Sr3MnNb2O9", "space_group": "P-3m1", "property": "phonon spectrum", "method": {"name": "harmonic phonons by finite displacements in r²SCAN+U", "program": "Our DFT code for the forces and phonopy 4.13 for the interpolation, with our own scripts for the force constants and sums", "known_error": "In our tests of r²SCAN, 11 of 136 crystals with a measured structure had an imaginary mode, and in 7 crystals whose lowest mode was at 20i to 73i cm⁻¹, VASP's lay within 9 cm⁻¹ of it."}, "notes": ["The force constants are from frozen waves at 6 distinct wavevectors, on a superlattice that is at least 11 Å across.", "Its magnetic state has less symmetry than its space group, as has any distortion that comes with it, which can split modes, and where it makes two kinds of one named point, the softer is listed.", "The LO–TO splitting is from Born charges and ε∞ found by perturbation theory in our DFT code with PBEsol+U, on the crystal as relaxed in PBEsol+U, with a U of 3.9 eV on Mn, so the longitudinal modes and the highest frequency are less sure than the rest.", "The optical frequencies at Γ are without the shift of the longitudinal modes.", "The zone's boundary is listed only where a wave doubles the cell.", "The dispersion's lines are in the reciprocal axes of the conventional cell, and run from Γ up to the wave that doubles the primitive cell. A point with * is interpolated, which is least sure for the lowest branches, and can make a real mode imaginary. At ζ = 0 the longitudinal modes have their shift for that direction. The moments make some equivalent directions unlike. Each line is only one of those, and its indices don't say which.", "A negative frequency is an imaginary one.", "The remaining notes are on the crystal's structure and ground state.", "In our tests on oxides of divalent Mn or Ni, the gap in r²SCAN with a U was mostly too narrow, by up to 1.8 eV.", "r²SCAN+U can choose the wrong magnetic order, or give one to a crystal that really has none."], "caution": "Some of these results are doubtful; see the notes after them.", "structure": {"cell": {"a": 5.717, "c": 7.043}, "sites": [["Sr", "1a", 0, 0, 0], ["Sr", "2d", "1/3", "2/3", 0.3314], ["Mn", "1b", 0, 0, 0.5], ["Nb", "2d", "1/3", "2/3", 0.8235], ["O", "3e", 0.5, 0, 0], ["O", "6i", 0.1712, 0.8288, 0.6776]], "relaxed_in": "r²SCAN+U (U = 1.7 eV on Mn)", "starting_structure": "a calculated one from the Open Quantum Materials Database"}, "values": {"has_imaginary_modes": true, "most_imaginary_frequency_cm-1": -161, "most_imaginary_at": "A", "highest_frequency_cm-1": 852, "optical_frequencies_at_gamma_cm-1": [-118, -108, -96, -96, -52, -50, 23, 24, 58, 78, 78, 82, 87, 96, 96, 147, 147, 170, 186, 187, 212, 263, 263, 267, 278, 278, 293, 356, 356, 392, 392, 409, 414, 544, 544, 608, 618, 619, 658, 658, 837, 843], "highest_longitudinal_frequency_at_gamma_cm-1": 845, "frequencies_at_zone_boundary_cm-1": {"A": [-161, -160, -160, 39, 40, 54, 55, 55, 62, 63, 85, 96, 99, 99, 99, 100, 118, 153, 161, 182, 183, 186, 204, 204, 256, 256, 275, 275, 304, 334, 334, 391, 402, 402, 409, 412, 538, 539, 618, 618, 661, 661, 774, 824, 852], "M": [-148, 53, 58, 59, 62, 65, 67, 75, 79, 87, 97, 97, 104, 113, 116, 118, 161, 174, 184, 186, 205, 211, 219, 221, 223, 271, 288, 295, 317, 321, 331, 370, 372, 410, 417, 427, 532, 558, 567, 624, 660, 674, 801, 821, 825], "L": [-99, -72, 44, 52, 59, 66, 73, 79, 83, 84, 97, 98, 113, 114, 115, 118, 146, 158, 189, 196, 202, 202, 208, 231, 238, 271, 284, 290, 305, 322, 338, 356, 365, 414, 416, 426, 536, 540, 585, 620, 659, 679, 776, 824, 830]}, "dispersion_cm-1": {"(ζ, 0, 0)": {"ζ = 0": [-118, -108, -96, -92, -52, -50, 0, 0, 0, 24, 58, 78, 78, 82, 87, 94, 96, 133, 147, 159, 170, 187, 212, 252, 263, 267, 277, 278, 293, 356, 356, 381, 392, 392, 409, 413, 544, 585, 608, 618, 619, 658, 773, 837, 843], "ζ = 1/4*": [-137, -85, 25, 35, 48, 54, 67, 68, 75, 76, 79, 82, 89, 90, 104, 110, 121, 142, 147, 188, 192, 200, 212, 225, 238, 253, 273, 291, 315, 338, 350, 381, 385, 394, 418, 419, 538, 571, 580, 621, 652, 660, 785, 831, 835], "ζ = 1/2": [-148, 53, 58, 59, 62, 65, 67, 75, 79, 87, 97, 97, 104, 113, 116, 118, 161, 174, 184, 186, 205, 211, 219, 221, 223, 271, 288, 295, 317, 321, 331, 370, 372, 410, 417, 427, 532, 558, 567, 624, 660, 674, 801, 821, 825]}, "(ζ, ζ, 0)": {"ζ = 0": [-118, -108, -96, -92, -52, -50, 0, 0, 0, 23, 58, 78, 78, 82, 87, 94, 96, 133, 147, 159, 170, 186, 212, 252, 263, 267, 277, 278, 293, 356, 356, 381, 392, 392, 409, 413, 544, 585, 608, 618, 619, 658, 773, 837, 843], "ζ = 1/3*": [-88, -87, -75, 59, 59, 66, 67, 71, 71, 78, 96, 96, 130, 130, 140, 177, 179, 179, 186, 191, 191, 194, 215, 216, 269, 280, 281, 281, 319, 319, 331, 354, 355, 416, 416, 431, 527, 565, 565, 636, 636, 679, 808, 820, 820], "ζ = 1/2": [-148, 53, 58, 59, 62, 65, 67, 75, 79, 87, 97, 97, 104, 113, 116, 118, 161, 174, 184, 186, 205, 211, 219, 221, 223, 271, 288, 295, 317, 321, 331, 370, 372, 410, 417, 427, 532, 558, 567, 624, 660, 674, 801, 821, 825]}, "(0, 0, ζ)": {"ζ = 0": [-118, -108, -96, -95, -52, -50, 0, 0, 0, 23, 24, 78, 78, 82, 87, 96, 96, 138, 147, 147, 170, 186, 187, 263, 263, 267, 272, 277, 278, 356, 356, 385, 392, 392, 409, 414, 544, 544, 618, 619, 658, 658, 755, 837, 845], "ζ = 1/4*": [-149, -140, -140, -47, 28, 29, 40, 41, 68, 68, 72, 79, 79, 90, 92, 99, 99, 137, 161, 161, 166, 208, 208, 227, 238, 238, 290, 290, 296, 342, 342, 389, 398, 398, 405, 416, 541, 541, 618, 618, 660, 660, 764, 831, 850], "ζ = 1/2": [-161, -160, -160, 39, 40, 54, 55, 55, 62, 63, 85, 96, 99, 99, 99, 100, 118, 153, 161, 182, 183, 186, 204, 204, 256, 256, 275, 275, 304, 334, 334, 391, 402, 402, 409, 412, 538, 539, 618, 618, 661, 661, 774, 824, 852]}}, "density_of_states": {"bin_width_cm-1": 50, "percent_of_modes": [3, 20, 9, 9, 8, 8, 6, 5, 6, 0, 3, 3, 3, 4, 0, 2, 5, 0], "percent_imaginary": 5.4}, "mean_frequency_cm-1": null, "zero_point_energy_meV_per_atom": null, "vibrational_entropy_J_per_K_mol_atoms": null, "isochoric_heat_capacity_J_per_K_mol_atoms": null}, "ground_state": {"method": "r²SCAN+U", "program": "our DFT code", "energy_above_hull_meV_per_atom": 7, "magnetic_order": "antiferromagnetic"}, "notes_on_the_results": {"notes": ["There are imaginary modes at 6 of the 6 wavevectors that were calculated. The lowest calculated mode is 161i cm⁻¹ at A. It has 100% of its kinetic energy on O, and moves the atoms mostly perpendicular to c. O moves furthest. So the crystal would distort at 0 K, unless zero-point motion prevents it. Heat can make such a structure stable, which harmonic phonons can't show.", "The sums over the modes don't count as values, since they need every mode to be real. With every imaginary mode, which is 5.4% of all, taken as a real one of the same size, the sums over the zone give a mean frequency of 288 cm⁻¹, a zero-point energy of 53.5 meV per atom, and at 298 K an entropy of 27.8 and a heat capacity of 20.5 J/(K·mol of atoms). The lowest gap in the spectrum runs from 431 to 527 cm⁻¹.", "The forces are those of its calculated antiferromagnetic order at 0 K.", "The remaining notes are on the crystal's structure and ground state.", "The crystal lies 7 meV per atom above another structure of this formula, one from our own calculations in space group P321."]}, "run_times": {"this_property": ["Our DFT code, r²SCAN+U single point, 132 runs (spin-polarised): from 18 s (30 atoms, 64 k-points) to 74 s (60 atoms, 32 k-points) on 16 vCPUs (AMD EPYC), summing to 98 min.", "Our DFT code, PBEsol+U single point (30 atoms, 24 k-points, spin-polarised): 18 s on 4 vCPUs (AMD EPYC).", "Our DFT code, PBEsol+U single point (30 atoms, 96 k-points, spin-polarised): 21 s on 16 vCPUs (AMD EPYC).", "Our DFT code, PBEsol+U relaxation (30 atoms, 24 k-points, spin-polarised, 5 steps): 16 s on 16 vCPUs (AMD EPYC).", "Our DFT code, PBEsol+U single point with band energies, 2 runs (30 atoms, 96 k-points, spin-polarised): 26 s (bands at 27 k-points) and 48 s (bands at 72 k-points) on 16 vCPUs (AMD EPYC).", "Our DFT code, PBEsol+U DFPT permittivity and Born charges with their ground state (30 atoms, 36 k-points, further k-points of its own for the field's response, spin-polarised): 63 s on 16 vCPUs (AMD EPYC).", "phonopy, phonon spectrum and thermal properties from given force constants (15 atoms): 6 s on 4 vCPUs (AMD EPYC).", "phonopy, phonon density of states from given force constants (15 atoms): 3 s on 4 vCPUs (AMD EPYC).", "phonopy, phonon dispersion from given force constants (15 atoms): 2 s on 4 vCPUs (AMD EPYC).", "Together these used 27 vCPU-hours."]}}